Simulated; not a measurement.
{"formula": "Na3NpZr2S6", "space_group": "C2/m", "property": "orbital make-up of the electronic states", "method": {"name": "r²SCAN, with Löwdin's projections of the states", "program": "our DFT code", "known_error": "In our tests on 61 crystals, our DFT code and VASP agreed within 0.05 eV on a centre and 1 point on a share nine times in ten, but another choice of orbitals often changes a share by 10 to 60% of itself, and typically moves a centre by 0.1 eV, or by 0.3 for an early metal's d and 0.7 for a metal's p."}, "notes": ["Our DFT code projects the states on free atoms' orbitals, made orthogonal by Löwdin's method, and our own script averages over energy, so counts and shares are approximate.", "A shell's centre is the mean energy of the middle 80% of its filled states, over all its element's atoms, and its marks are the means around their 10% and 90% points. Its count includes its share of the bonds, so a formally empty shell has one too.", "Energies are from the Fermi level, and states are counted down to −12 eV, or −17 for Np 6d, Zr 4d and S 3p. A shell may have gaps between its marks, so its centre is a mean and needn't be a level. Weight in a distant band can pull a mark far out, and the centre too.", "In reality the 5f states of Np are much changed by spin–orbit coupling and by correlation, which are left out, so their figures are only a rough guide.", "Densities of states are of both spins, and are converged to about 5%, except beside narrow peaks and in dips. Those at the Fermi level are averaged over about 0.1 eV, so beside a steep edge they take in its tail.", "The rest of the states lies in shells that aren't named, such as most elements' outer s, or in no orbital, as between the atoms. Most metals' empty p shells aren't projected on, so their neighbours' counts and shares take in part of that weight.", "The d shell of Np is wide enough to take in part of the neighbours' states, so its weight in the filled states and at the Fermi level can be too high.", "The remaining notes are on the crystal's structure and ground state.", "A partly filled 5f shell has several states in r²SCAN, and a calculation can end in one that is up to 0.1 eV per atom above the lowest, with another gap and another ranking of the magnetic orders. In our tests, r²SCAN's volumes for metals with moments on uranium, plutonium or americium ran from 6% too small to 15% too large.", "The ground state's moments on neptunium are the spins alone, without the orbital moments that spin–orbit coupling brings. The real moments on neptunium, and their order, may be quite different, and in many such metals they vanish.", "DFT can miss strong correlation in the 5f bands of neptunium, so the real states at the Fermi level may be quite different.", "r²SCAN can give a metal moments that are too large, or that the real one lacks, and can choose the wrong order."], "structure": {"cell": {"a": 6.588, "b": 11.42, "c": 7.072, "beta": 108.21}, "sites": [["Na", "2a", 0, 0, 0], ["Na", "4g", 0, 0.3368, 0], ["Np", "2d", 0, 0.5, 0.5], ["Zr", "4h", 0, 0.1672, 0.5], ["S", "4i", 0.2253, 0, 0.7279], ["S", "8j", 0.2518, 0.3246, 0.728]], "relaxed_in": "r²SCAN", "starting_structure": "a calculated one from the Alexandria database"}, "values": {"filled_shells": {"Np 6d": {"electrons_per_atom": 2.3, "centre_eV": null, "lower_mark_eV": null, "upper_mark_eV": -1.0}, "Np 5f": {"electrons_per_atom": 4.1, "centre_eV": -1.48, "lower_mark_eV": -3.3, "upper_mark_eV": -1.2}, "Zr 4d": {"electrons_per_atom": 2.8, "centre_eV": null, "lower_mark_eV": null, "upper_mark_eV": -0.2}, "S 3p": {"electrons_per_atom": 4.8, "centre_eV": -4.39, "lower_mark_eV": -5.7, "upper_mark_eV": -3.2}}, "states_at_the_fermi_level_per_eV_per_atom": 0.35, "mean_states_per_eV_per_atom_in_ranges_from_the_fermi_level": {"−1.5 to 0 eV": 0.33, "−0.3 to 0 eV": 0.32, "0 to 0.3 eV": 0.45, "0 to 1.5 eV": 0.8}, "shares_at_the_fermi_level_percent": {"Zr 4d": 61, "S 3p": 13, "Np 6d": 12, "Np 5f": 7, "the rest": 8}, "states_at_the_fermi_level_per_eV_per_atom_of_its_element": {"Np 6d": 0.51, "Np 5f": 0.29, "Zr 4d": 1.27, "S 3p": 0.088}}, "ground_state": {"method": "r²SCAN", "program": "our DFT code", "energy_above_hull_meV_per_atom": 32, "magnetic_order": "antiferromagnetic"}, "notes_on_the_results": {"notes": ["Part of Np 6d lies far down, among the s bands, which pull its lower mark down to −14.1 eV, and can pull its centre too, which comes out at −5.60 eV, so neither is given as a value.", "Part of Zr 4d lies far down, among the s bands, which pull its lower mark down to −9.9 eV, and can pull its centre too, which comes out at −3.94 eV, so neither is given as a value.", "Within 1.5 eV of the Fermi level the density of states, per eV and atom and averaged over about 0.1 eV, is highest (1.41) at +1.45 eV. Unaveraged, it is under 0.002, as in a gap or a very light band, from about −1.13 to −0.73 eV."]}, "run_times": {"this_property": ["Our DFT code, r²SCAN single point with density of states (24 atoms, 108 k-points, 660-point k-mesh for the density of states, spin-polarised): 11 min on 16 vCPUs (Intel Xeon)."]}}